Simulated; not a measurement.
{"what": "The least recoil energy that knocks H off a surface, as in sputtering and in the ion step of plasma atomic layer etching", "surface": "bare Si(100), with buckled dimers (p(2×2)), then modified (added HF: 2 in the cell, or 1.7 per nm²)", "kick": "It's given to the H atom, along the outward normal.", "series": "Other records change the material, its ending, the modifier, its coverage, the kicked atoms or the angle.", "method": "Born–Oppenheimer molecular dynamics in plane-wave PAW DFT, with r²SCAN in VASP, a cutoff of 400 eV and no dipole correction. It has a shifted 2×2 mesh, Gaussian smearing of 0.08 eV, whose free energy it follows, and the PAW files F, H and Si.", "search": "The kicked atoms are given one common velocity, and the rest start still, at 0 K. Velocity Verlet moves them on VASP's forces, with no thermostat and a time step that keeps each move under about 0.1 Å. As bonds stretch, the electrons are solved again from spin-polarised starts, and a lower state is taken. A trial near the threshold then goes back to about where that state became the lower. The energy that it still gains is added to the outward motion of the kicked atoms and their ligands. A trial ends once the leading atom has turned back, or has come clear, with whatever it carries, by 2.5 Å more than the covalent radii's sum and at least 4 Å, or by 0.8 Å less once it's over the whole slab and pulled by under 0.2 eV/Å. One that does neither in 1.6 ps or 700 steps, or that nears the slab's next image, counts as not leaving. One that is clear counts as leaving if it has energy to spare. That is its kinetic energy along the normal, less the binding that remains and the numerical drift of the total energy, of which a hot molecule, or one with atoms that weren't kicked, is charged only its rise's share. The binding comes from the slab and the fragment calculated apart, each neutral and as it stands. Kicks are tried until one that takes it off and one that doesn't lie within 6%. That assumes that a stronger kick never does less, which can fail where the atom runs into others or can take them with it. Where that seemed likely, a weaker kick was tried too.", "limits": "This is one site and one direction, and counts only the first flight. What leaves is taken to be neutral, and the electrons stay in their lowest state that was found. Their total spin is free to change, which a real flight may be too quick for, and would then cost more. There are no vibrations, which would spread the threshold, and no spin–orbit coupling, which would lower it for a heavy open-shell atom. It isn't the ion energy at which sputtering begins, since an ion passes on only part of its energy, and that has to be turned outwards.", "check_against_measurements": "Three thresholds in r²SCAN were checked against electron-beam damage. A threshold's largest part is the energy to free an atom, which was checked by 24 elements' cohesive energies, without zero-point or spin–orbit terms. In r²SCAN those are a mean of 0.36 eV (6%) off, and the differences between elements 0.51 eV (25%), of which 94% have the right sign. The three thresholds meet the marks that were set beforehand, but those differences miss theirs, of 20%, so a comparison between elemental solids is rough. Its bonds to other elements weren't checked.", "slab": "F₂H₁₈Si₅₆, over 118 Å². The slab was cut from the bulk crystal, with 7 atomic layers and an H-capped back. The lowest 2 layers and their H are held. Of the surface before its modification: The p(2×2) buckling stands in for the real face's closely related c(4×2). The modified layer is the lowest, in r²SCAN+rVV10 in our DFT code, of those that learned potentials proposed after 4,654 trial structures. A plasma leaves a layer that is less ordered, and often thicker. Its lattice is r²SCAN+rVV10's, from our DFT code. Its free atoms were relaxed in r²SCAN in VASP, to a largest force of 0.03 eV/Å.", "threshold_in_r²SCAN": {"eV": 3.58, "between_eV": [3.489, 3.681], "found": "as the middle of those two kicks, to within 2.7%", "the_H_leaves_just_above_it_as": "H", "ratio_to_the_frozen_removal_energy": 1.03}, "the_kicked_atoms": {"about": "In r²SCAN, before the kick. Bonds are judged by distance, up to 1.25 times the covalent radii's sum, but none is counted between a compound's cations, and only one for an H on a non-metal. Bader's charges scatter by about 0.1 e between like atoms, and divide a bond between the host's own atoms unreliably.", "kicked_mass_Da": 1.0, "depth_of_the_H_under_the_highest_atom_Å": 0.07, "bonds_to_the_rest_Å": {"H–Si": [1.49]}, "Bader_charges_e": {"the_kicked_H": -0.6, "mean_of_the_atoms_that_hold_it": {"Si": 0.6}}, "the_slab's_gap_on_these_k_points_eV": 0.79}, "frozen_removal_energy": {"about": "The energy to take the kicked atoms far away with every atom frozen, theirs and the slab's, as single points on the r²SCAN structure. The slab and the free atoms are each neutral, and each the lowest that a few starting spins led to. The other methods start from r²SCAN's electronic states, and only rVV10 has long-range dispersion. Nothing relaxes, so it's more than a desorption energy.", "eV": {"r²SCAN": 3.48, "r²SCAN+rVV10": 3.5, "PBEsol": 3.47, "RPBE": 3.32, "HSE06": 3.47}, "the_methods": "agree that it costs energy", "spread_eV": 0.17, "spread_%_of_r²SCAN's": 5.0, "moments_in_r²SCAN_μB": {"free H": 1, "the slab that is left": 1.0}}, "trials_in_r²SCAN": [{"kick_eV": 3.489, "outcome": "the H turned back", "after_fs": 41, "steps_calculated": 39, "highest_rise_Å": 2.17, "gained_by_changes_of_spin_state_eV": 0.01, "drift_of_the_total_energy_%_of_the_kick": -0.1}, {"kick_eV": 3.681, "outcome": "H leaves", "after_fs": 19, "steps_calculated": 27, "highest_rise_Å": 2.29, "kinetic_energy_along_the_normal_eV": 0.18, "binding_that_remains_eV": 0.09, "spare_eV": 0.09, "gained_by_changes_of_spin_state_eV": 0.01, "drift_of_the_total_energy_%_of_the_kick": 0.0}, {"kick_eV": 5.176, "outcome": "H leaves", "after_fs": 10, "steps_calculated": 26, "highest_rise_Å": 2.31, "kinetic_energy_along_the_normal_eV": 1.72, "binding_that_remains_eV": 0.08, "spare_eV": 1.64, "gained_by_changes_of_spin_state_eV": 0.01, "drift_of_the_total_energy_%_of_the_kick": 0.1}], "the_slowest_flight_that_left": {"about": "In r²SCAN, after the kick of 3.681 eV. The rise, the kinetic energy and the pull are along the normal, for the centre of mass of the kicked atoms with any ligands that hung on them, less any that have broken away. Their moment is that within the PAW spheres, which hold only part of it.", "columns": ["fs", "rise_Å", "kinetic_energy_eV", "the_cell's_potential_energy_eV", "pull_back_eV_per_Å", "moment_μB"], "rows": [[2.14, 0.53, 2.57, 1.11, 2.94, 0.0], [4.97, 1.05, 1.15, 2.49, 2.4, 0.0], [9.24, 1.56, 0.5, 3.11, 0.79, 0.32], [15.36, 2.05, 0.24, 3.36, 0.32, 0.36]], "hardest_pull_eV_per_Å": 2.94, "at_a_rise_of_Å": 0.53, "as_H_comes_clear": {"angle_from_the_normal_deg": 27, "kinetic_energy_of_its_sideways_motion_eV": 0.05, "kinetic_energy_of_the_slab_eV": 0.03, "largest_move_of_an_atom_of_the_slab_Å": 0.07}}, "least_energy_of_a_particle_that_could_give_the_kick": {"about": "By the kinematics of one elastic head-on collision, from the r²SCAN threshold. They hold only for one direct hit from behind the atom, as by an electron that has crossed a thin foil, and aren't thresholds for a plasma's ions.", "an_ion_eV": {"He": 5.58, "Ne": 19.8, "Ar": 37.3, "Kr": 76.3, "Xe": 119.0}, "an_electron_keV": 1.65}, "tests_of_the_method": {"The frozen removal energy in r²SCAN on a Γ-centred 3×3 mesh": {"eV": 3.48, "difference_eV": 0.0, "difference_%": 0.0}, "The frozen removal energy in r²SCAN with harder or semicore PAW files at 600 eV": {"eV": 3.48, "difference_eV": 0.0, "difference_%": -0.1}, "The whole search in PBEsol, on the slab relaxed in it at the same lattice": {"eV": 3.58, "difference_eV": -0.01, "difference_%": -0.2, "between_eV": [3.483, 3.675], "note": "The kicks that were tried don't resolve this difference."}, "The whole search in RPBE, on the slab relaxed in it at the same lattice": {"eV": 3.39, "difference_eV": -0.19, "difference_%": -5.4, "between_eV": [3.301, 3.483]}}, "structure": {"about": "In Å, with atoms counted from 0.", "cell": [[10.872, 0.0, 0.0], [0.0, 10.872, 0.0], [0.0, 0.0, 24.4]], "symbols": ["Si", "Si", "Si", "Si", "Si", "Si", "Si", "Si", "Si", "Si", "Si", "Si", "Si", "Si", "Si", "Si", "H", "H", "H", "H", "H", "H", "H", "H", "H", "H", "H", "H", "H", "H", "H", "H", "Si", "Si", "Si", "Si", "Si", "Si", "Si", "Si", "Si", "Si", "Si", "Si", "Si", "Si", "Si", "Si", "Si", "Si", "Si", "Si", "Si", "Si", "Si", "Si", "Si", "Si", "Si", "Si", "Si", "Si", "Si", "Si", "Si", "Si", "Si", "Si", "Si", "Si", "Si", "Si", "H", "F", "F", "H"], "positions": [[5.436, 5.436, 2.928], [8.154, 8.154, 2.928], [5.436, 0.0, 2.928], [8.154, 2.718, 2.928], [0.0, 5.436, 2.928], [2.718, 8.154, 2.928], [0.0, 0.0, 2.928], [2.718, 2.718, 2.928], [9.513, 6.795, 4.287], [1.359, 9.513, 4.287], [9.513, 1.359, 4.287], [1.359, 4.077, 4.287], [4.077, 6.795, 4.287], [6.795, 9.513, 4.287], [4.077, 1.359, 4.287], [6.795, 4.077, 4.287], [4.622, 4.638, 2.007], [6.25, 6.233, 2.007], [7.356, 7.339, 2.007], [8.951, 8.968, 2.007], [4.644, 10.056, 2.0], [6.227, 0.815, 2.0], [7.338, 1.927, 2.0], [8.969, 3.509, 2.0], [0.791, 6.251, 2.0], [10.08, 4.62, 2.0], [3.533, 8.945, 2.0], [1.903, 7.362, 2.0], [0.814, 0.798, 2.007], [10.057, 10.074, 2.007], [1.92, 1.904, 2.007], [3.515, 3.532, 2.007], [8.163, 5.425, 5.646], [0.037, 8.125, 5.641], [8.134, 0.021, 5.643], [10.835, 2.747, 5.641], [2.709, 5.446, 5.646], [5.402, 8.191, 5.645], [2.737, 10.85, 5.643], [5.469, 2.68, 5.645], [1.38, 6.791, 7.082], [4.075, 9.528, 7.099], [1.341, 1.356, 6.904], [4.087, 4.055, 6.922], [6.784, 6.816, 6.922], [9.53, 9.514, 6.904], [6.796, 1.344, 7.098], [9.492, 4.081, 7.083], [0.0, 5.436, 8.458], [2.729, 8.148, 8.497], [-0.001, -0.001, 8.239], [2.727, 2.677, 8.227], [5.435, 5.436, 8.253], [8.143, 8.194, 8.228], [5.435, 10.872, 8.522], [8.141, 2.724, 8.498], [4.228, 6.807, 9.785], [6.843, 9.4, 9.761], [4.029, 1.475, 9.761], [6.642, 4.065, 9.784], [9.464, 6.885, 9.708], [1.295, 9.587, 9.73], [9.576, 1.284, 9.729], [1.409, 3.988, 9.707], [3.471, 4.731, 10.5], [5.885, 7.752, 11.195], [2.248, 0.49, 10.95], [4.987, 3.121, 11.197], [7.4, 6.142, 10.496], [10.342, 8.699, 10.929], [8.624, 10.383, 10.951], [0.529, 2.173, 10.927], [8.292, -0.126, 12.357], [10.753, 8.26, 12.432], [0.115, 2.614, 12.428], [2.58, 10.998, 12.356]], "held_atoms": [0, 1, 2, 3, 4, 5, 6, 7, 8, 9, 10, 11, 12, 13, 14, 15, 16, 17, 18, 19, 20, 21, 22, 23, 24, 25, 26, 27, 28, 29, 30, 31], "kicked_atoms": [72], "direction_of_the_kick": [0, 0, 1], "moves_of_over_0.2_Å_by_the_end_of_the_trial_at_3.681_eV": {"H 72": [0.31, -0.36, 2.29]}}, "run_times": ["r²SCAN relaxation in VASP (76 atoms): 272 s on 32 vCPUs (AMD EPYC).", "single point in VASP (r²SCAN), 8 runs (75 to 76 atoms): 69 to 506 s each on 32 vCPUs (AMD EPYC, Intel Xeon).", "single points of a free atom or molecule in VASP, in several spin states (r²SCAN), 2 runs (1 atoms): 19 to 30 s each on 16 vCPUs (AMD EPYC, Intel Xeon).", "a leg of a r²SCAN trajectory in VASP, 3 runs (76 atoms): 1,630 to 2,079 s each on 32 vCPUs (Intel Xeon).", "PBEsol relaxation in VASP (76 atoms): 173 s on 32 vCPUs (AMD EPYC).", "a leg of a PBEsol trajectory in VASP, 2 runs (76 atoms): 960 to 1,748 s each on 32 vCPUs (AMD EPYC).", "single point in VASP (PBEsol) (75 atoms): 135 s on 32 vCPUs (AMD EPYC).", "single points of a free atom or molecule in VASP, in several spin states (PBEsol) (1 atoms): 11 s on 16 vCPUs (Intel Xeon).", "RPBE relaxation in VASP (76 atoms): 255 s on 32 vCPUs (AMD EPYC).", "a leg of a RPBE trajectory in VASP, 3 runs (76 atoms): 947 to 1,344 s each on 32 vCPUs (AMD EPYC, Intel Xeon).", "single point in VASP (RPBE), 2 runs (75 atoms): 159 to 181 s each on 32 vCPUs (AMD EPYC).", "single points of a free atom or molecule in VASP, in several spin states (RPBE) (1 atoms): 9 s on 16 vCPUs (Intel Xeon).", "single points in VASP (r²SCAN, r²SCAN+rVV10, PBEsol, RPBE), 2 runs (75 to 76 atoms): 151 to 275 s each on 32 vCPUs (Intel Xeon).", "single points of a free atom or molecule in VASP, in several spin states (r²SCAN, r²SCAN+rVV10, PBEsol, RPBE) (1 atoms): 44 s on 16 vCPUs (Intel Xeon).", "r²SCAN single point in VASP, with Bader's charges by critic2 (76 atoms): 137 s on 32 vCPUs (AMD EPYC).", "single points in VASP (r²SCAN, HSE06), 2 runs (75 to 76 atoms): 566 to 971 s each on 32 vCPUs (AMD EPYC, Intel Xeon).", "single points of a free atom or molecule in VASP, in several spin states (r²SCAN, HSE06) (1 atoms): 64 s on 16 vCPUs (AMD EPYC)."]}